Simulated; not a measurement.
{"formula": "Be4B", "space_group": "P4/nmm", "property": "relaxed structure and ground state", "method": {"name": "AM05", "program": "VASP 6.6.1", "in_general": "The crystal is relaxed with density functional theory in VASP, a plane-wave PAW code, using AM05, a GGA functional, with spin. DFT starts from a learned potential's guess (PET-MAD or PET-OMat) where that lies near the starting structure, and from the starting structure too where the guess goes far. A few collinear magnetic orders are tried wherever a moment survives, and the relaxation keeps the starting symmetry unless such an order lowers it. All this is at 0 K, for perfectly ordered crystals, without zero-point energy, spin–orbit coupling, a Hubbard U or long-range dispersion forces. VASP gives the energies, forces and stresses, and our own optimiser moves the atoms and the cell, with the stress corrected for the finite cutoff."}, "values": {"volume_Å3_per_atom": 7.79, "density_g_per_cm3": 2.0, "formation_energy_eV_per_atom": 0.005, "band_gap_eV": 0.0, "magnetic_order": "none"}, "structure": {"origin_choice": 2, "cell": {"a": 3.336, "c": 7.002}, "sites": [["Be", "2a", 0.75, 0.25, 0], ["Be", "2c", 0.25, 0.25, 0.4813], ["Be", "4f", 0.75, 0.25, 0.3042], ["B", "2c", 0.25, 0.25, 0.1687]], "relaxed_in": "AM05", "starting_structure": "a measured one from the Crystallography Open Database", "before_relaxation": {"space_group": "P4/nmm", "origin_choice": 2, "cell": {"a": 3.369, "c": 7.05}, "sites": [["Be", "2a", 0.75, 0.25, 0], ["Be", "2c", 0.25, 0.25, 0.481], ["Be", "4f", 0.75, 0.25, 0.304], ["B", "2c", 0.25, 0.25, 0.169]]}}, "measured": ["Measured at an unlisted temperature: a = 3.369 Å and c = 7.050 Å (Becher and Schäfer, Zeitschrift für anorganische und allgemeine Chemie, 1962; COD 1511458). The relaxed volume is 2.6% smaller. In the measured cell, the relaxed fractional coordinates put every atom within 0.01 Å of its measured place."], "notes_on_the_results": {"notes": ["Relaxed Be₄B: space group P4/nmm, 10 atoms in the primitive cell, 7.79 Å³ per atom, 2.00 g/cm³", "Neighbours: Be1 has 4 B at 2.04 Å and 6 Be (2 at 2.13 and 4 at 2.36 Å) [BeB₄ tetrahedron]. Be2 has 12 Be (4 at 2.08, 4 at 2.24 and 4 at 2.37 Å) and 1 B at 2.19 Å. Be3 has 2 B at 1.92 Å and 9 Be at 2.08 to 2.36 Å. B has 9 Be (4 at 1.92, 4 at 2.04 and 1 at 2.19 Å).", "Formation energy: 0.005 eV per atom, from hcp Be (space group P6_3/mmc) and α-rhombohedral B (space group R-3m).", "Magnetism: no moments survive from a start with parallel spins.", "Band gap (AM05): none, so it is a metal. The density of states at the Fermi level, averaged over about 0.1 eV, is 0.09 per eV per atom."]}, "run_times": {"this_calculation": ["VASP, AM05 single point, 2 runs (10 atoms): 12 s (64 k-points, spin-polarised, light settings) and 16 s (576 k-points) on 16 vCPUs (AMD EPYC).", "The learned potential PET-OMat, finite-difference Hessian to precondition DFT's relaxation, 2 runs (10 atoms): 8 to 11 s each on 4 vCPUs.", "VASP, AM05 relaxation, 2 runs (10 atoms, 3 steps): 32 s (294 k-points) and 49 s (576 k-points) on 16 vCPUs (AMD EPYC).", "VASP, AM05 single point with band energies (10 atoms, 576 k-points, bands at 148 k-points): 20 s on 16 vCPUs (AMD EPYC).", "Together these used 36 vCPU-minutes."]}}